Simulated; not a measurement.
{"formula": "Ca3MgMnO6", "space_group": "R-3c", "property": "electric field gradients and quadrupole couplings", "method": {"name": "r²SCAN+U (U = 1.7 eV on Mn)", "program": "dft", "known_error": "In our tests on 74 crystals, none a known magnet or with a U, 83 quadrupole couplings lay typically 10% from the measured ones, but small ones can be far off, and in four salts with nearly degenerate d orbitals Fe's Mössbauer splittings were mostly 1.6 to 3 times too large."}, "notes": ["The gradients are for atoms at rest. Vzz is the tensor's principal value of largest size. A coupling is the size of eQVzz/h, for the isotope's tabulated quadrupole moment Q (Stone, IAEA, INDC(NDS)-0833, 2021).", "The gradients are those of the magnetic state, whose order, uneven filling of the orbitals or slight distortion can give a site a gradient or an asymmetry that the structure's symmetry forbids. Where it makes a site's atoms differ, the largest is given. An NQR line leaves out the hyperfine field of that order, which would split it.", "The remaining notes are on the crystal's structure and ground state.", "In our tests on oxides, the gap in r²SCAN with a U missed measured ones by 0.5 eV on average, and was about as often too wide as too narrow.", "r²SCAN+U can choose the wrong magnetic order, or give one to a crystal that really has none."], "caution": "Some of these results are doubtful; see the notes after them.", "values": {"sites": {"Ca": {"Vzz_1e21_V_per_m2": 1.59, "asymmetry": 0.99, "isotope": "43Ca", "quadrupole_coupling_size_MHz": 1.57, "highest_NQR_line_MHz": 0.302}, "Mg": {"Vzz_1e21_V_per_m2": -1.58, "asymmetry": 0.0, "isotope": "25Mg", "quadrupole_coupling_size_MHz": 7.63, "highest_NQR_line_MHz": 2.29}, "Mn": {"Vzz_1e21_V_per_m2": -0.62, "asymmetry": 0.0, "Vzz_axis": "along c", "isotope": "55Mn", "quadrupole_coupling_size_MHz": 4.93, "highest_NQR_line_MHz": 1.48}, "O": {"Vzz_1e21_V_per_m2": 5.67, "asymmetry": 0.19, "isotope": "17O", "quadrupole_coupling_size_MHz": 3.51, "highest_NQR_line_MHz": 1.05}}}, "structure": {"cell": {"a": 9.13, "c": 10.518}, "sites": [["Ca", "18e", 0.3632, 0, 0.25], ["Mg", "6a", 0, 0, 0.25], ["Mn", "6b", 0, 0, 0], ["O", "36f", 0.025, 0.1774, 0.3905]], "relaxed_in": "r²SCAN+U (U = 1.7 eV on Mn)", "starting_structure": "a guess, made by putting other elements into another crystal's structure, and relaxing or resizing it with learned potentials"}, "ground_state": {"method": "r²SCAN+U", "program": "dft", "energy_above_hull_meV_per_atom": 0, "magnetic_order": "antiferromagnetic"}, "notes_on_the_results": {"notes": ["By Löwdin's projections, Mn's d orbitals hold 5.04 electrons, and dxy + dx²−y² − (dxz + dyz)/2 − dz² is +0.01, with z along the axis of Vzz. These counts move charge from anions to cations, so they compare only between sites with like neighbours, and to about 0.03 electron. A positive imbalance makes Vzz more positive, but uneven p orbitals, which aren't counted, often outweigh it.", "Where the asymmetry is near 1, Vzz's sign and axis say little."]}, "run_times": {"this_property": ["r²SCAN+U single point with electric field gradients (22 atoms, 175 k-points, spin-polarised): 18 s on 16 vCPUs (AMD EPYC).", "r²SCAN+U single point (22 atoms, 175 k-points, spin-polarised): 26 s on 16 vCPUs (AMD EPYC).", "Together these used 12 vCPU-minutes."]}}